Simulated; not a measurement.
{"formula": "Li2IrSi3", "space_group": "P6_3/mmc", "property": "Bader charges", "method": {"name": "r²SCAN, with Bader's analysis of the density", "program": "our DFT code", "known_error": "In our tests on over 100 crystals, our DFT code's and VASP's mean charges of an element differed by 0.01 e in the median, and by about 0.3 e at most, in perchlorates, where our DFT code's match a calculation with all the electrons."}, "notes": ["A Bader charge is not an oxidation state: in a salt it's usually smaller, and in an alloy it also counts how the atoms share the space.", "Our own script averages the atoms' charges, and gives any maximum of the density on a bond between two like atoms of a non-metal or metalloid to those atoms.", "Electrons between the atoms, as in an electride, count as an atom's unless the density has a maximum there.", "The values leave out spin–orbit coupling."], "structure": {"cell": {"a": 4.983, "c": 7.87}, "sites": [["Li", "4f", "1/3", "2/3", 0.0582], ["Ir", "2a", 0, 0, 0], ["Si", "6h", 0.829, 0.658, 0.25]], "relaxed_in": "r²SCAN", "starting_structure": "a calculated one from the Open Quantum Materials Database"}, "values": {"mean_charges_e": {"Li": 0.88, "Ir": -1.89, "Si": 0.05}, "mean_basin_volumes_Å3": {"Li": 3.4, "Ir": 26.3, "Si": 17.2}}, "ground_state": {"method": "r²SCAN", "program": "our DFT code", "energy_above_hull_meV_per_atom": 0, "magnetic_order": "none"}, "run_times": {"this_property": ["Our DFT code, r²SCAN single point with Bader charges (12 atoms, 700 k-points): 33 s on 4 vCPUs (AMD EPYC)."]}}